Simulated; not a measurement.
{"formula": "YbRu2O6", "space_group": "P-31m", "property": "magnetic ordering temperature, exchange couplings and magnons", "method": {"name": "r²SCAN linear response, with a classical Monte Carlo", "program": "The DFT code and UppASD 6.0.2", "known_error": "On insulators it came within a fifth of the measured ordering temperature for 10 of 16 in our first test, but within a quarter for only 3 of 11 in a second, where it gave 0.5 to 5 times the measured one."}, "notes": ["These values belong to the calculated collinear order, which may well not be the real one, and another order would have others.", "The spins are turned slightly, with all the electrons free to relax, and the energy is mapped on E = −Σ J e·e over pairs of unit vectors, so a positive J favours parallel spins.", "The response is on a k-mesh of 144 points, with 192 empty bands and a smearing of 0.05 eV.", "The Curie–Weiss temperature is much rougher than an ordering temperature, and can have the wrong sign where couplings compete.", "The remaining notes are on the crystal's structure and ground state.", "r²SCAN binds trivalent Yb too weakly, by about 0.6 eV for each Yb atom beyond its usual error, and divalent YbCl₂ by 0.4, in our tests against measurement. It also puts Yb's filled 4f levels too high, which narrows the gap of a compound of divalent Yb or closes it.", "Beside the open 4f shell of trivalent Ce, Eu or Yb, the gap in r²SCAN usually opens at the 4f levels, and was 4 to 8 times too narrow in our tests on five oxides.", "The magnetic orders were compared without spin–orbit coupling, which is strong on Ru, and can change which is lowest.", "r²SCAN can choose the wrong magnetic order, or give one to a crystal that really has none."], "caution": "Some of these results are doubtful; see the notes after them.", "structure": {"cell": {"a": 5.081, "c": 4.868}, "sites": [["Yb", "1a", 0, 0, 0], ["Ru", "2d", "1/3", "2/3", 0.5], ["O", "6k", 0.3546, 0, 0.2777]], "relaxed_in": "r²SCAN", "starting_structure": "a guess, made by putting other elements into another crystal's structure, and relaxing or resizing it with learned potentials"}, "values": {"neel_temperature_K": null}, "ground_state": {"method": "r²SCAN", "program": "dft", "energy_above_hull_meV_per_atom": 9, "magnetic_order": "antiferromagnetic", "kind_of_order_is_decided_in_this_method": false}, "notes_on_the_results": {"notes": ["Because of the f moments of Yb, none of the figures below is given as a value.", "In this calculation it is an insulator, with a gap of 0.15 eV. That is judged on a k-mesh, between whose points so narrow a gap may close. Its spins are Yb 0.81 and Ru 2.42 μB, with what they induce around them. The moment on O (0.19 μB) counts as induced, and not as a spin. Spin–orbit coupling is left out, and the functional describes the f moments of Yb badly, so what follows may be far from the truth.", "The chief couplings in meV, each with the first atom's number of such neighbours and how their spins lie: Ru–Ru +41.9 (1 at 2.93 Å, parallel), +14.8 (1 at 2.93 Å, parallel), −1.4 (1 at 2.93 Å, opposed), −2.4 (2 at 4.87 Å, opposed), −4.7 (4 at 5.08 Å, half opposed), −0.3 (2 at 5.08 Å, opposed), −1.1 to +0.7 (6 at 5.68 Å, 67% opposed), −5.5 (1 at 5.87 Å, opposed), 0.0 (2 at 5.87 Å, opposed); Yb–Ru −3.2 to +5.3 (12 at 3.81 Å, half opposed).", "All of one atom's couplings add up to: Yb +22.9, Ru +79.3 meV. In such a sum each counts as positive where it favours this order. The model fades them out between 7 and 14 Å, and each sum is of the faded ones, though the chief couplings are given whole. Pairs that the crystal's symmetry relates have different couplings in this order, which no Heisenberg model on a rigid lattice would give. One cause may be that the order strains the cell, so that the pairs' lengths differ from those listed by up to 0.13 Å. The couplings are therefore averaged for all but the magnons, and then add up to: Yb −0.47, Ru +33.3 meV. In the model, parallel spins lie 3.1 meV per spin above this order, with the structure held.", "Cooled in UppASD, the model ends in a spiral or canted state, 3.0 meV per spin below this order. That gain is 21.2% of the cooled state's energy. In that state the Ru–Ru pairs at 2.93 Å that are opposed in this order have a mean cosine of +0.93, and the Ru–Ru pairs at 5.08 Å that are opposed in this order have a mean cosine of +0.66.", "In a classical Monte Carlo (UppASD) the cooled state orders at 32 K, against 159 K in mean field. That state isn't the collinear order that was calculated. Couplings from small turns may not hold so far from the calculated order, so they suggest only that turning some spins would lower it. The Curie–Weiss temperature is +77 K for these classical spins.", "With the same couplings, quantum spins that all had one S would have mean-field and Curie–Weiss temperatures (S + 1)/S times as large as these classical ones. But the model's moments differ in size, and if the real spins do too, no such factor holds.", "The remaining notes are on the crystal's structure and ground state.", "The magnetic order is undecided, since the states that were compared may fill their orbitals differently.", "An earlier run with moments ended about 51 meV per atom below the ground state that is given, in a state of the electrons that the final runs didn't find again. So the crystal's energy is probably too high by about that, and the differences between its magnetic orders are in doubt.", "In its magnetic order, a distortion strains the crystal by up to 1.3% and shifts atoms by up to 0.07 Å, which is averaged out in the structure that is given."]}, "run_times": {"this_property": ["r²SCAN single point (18 atoms, 90 k-points, spin-polarised, light settings): 11 s on 16 vCPUs (Intel Xeon).", "r²SCAN single point with exchange couplings (18 atoms, 144 k-points, spin-polarised): 53 min on 16 vCPUs (Intel Xeon).", "UppASD, classical Heisenberg Monte Carlo temperature scan with the model's ground state and spin waves (6 spins and 930 couplings per cell, supercells of some thousands of spins): 46 s on 16 vCPUs (Intel Xeon).", "Together these used 14 vCPU-hours."]}}